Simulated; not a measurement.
{"material": "amorphous Si₄₅As₆Se₄₉", "nominal_atomic_percent": {"As": 6.0, "Se": 49.0, "Si": 45.0}, "how_its_cells_were_made": "A learned potential (a NEP) cooled 6 melts of about 100 atoms (starting temperature 1200 K) at 0.7 K/ps, under 0.3 GPa, and another, PET-MAD, annealed them. VASP, in r²SCAN+rVV10 without spin, then relaxed each glass's atoms and volume at 0 K. The melts were cooled under a load, which was chosen to bring six trial glasses near their measured densities. So fast a quench leaves more disorder than a real glass has, and the composition may really crystallise or unmix.", "cell": "Number 4 of 6. One cell's values scatter about the glass's.", "atoms_in_the_cell": {"As": 6, "Se": 49, "Si": 45}, "structure": {"method": "A learned potential's quench, last relaxed in r²SCAN+rVV10 by our DFT code.", "cubic_cell_side_angstrom": 14.046, "positions_angstrom": {"As": [[3.18, 3.42, 10.03], [8.11, 0.26, 2.68], [8.78, 9.02, 3.09], [13.94, 6.68, 7.72], [5.74, 0.87, 2.86], [3.22, 5.93, 7.23]], "Se": [[9.35, 0.99, 13.07], [13.42, 4.99, 2.99], [0.16, 10.08, 6.24], [13.74, 1.68, 10.57], [1.69, 10.47, 12.89], [2.7, 13.65, 11.24], [6.63, 9.44, 12.31], [4.4, 0.13, 8.41], [9.38, 7.26, 11.11], [10.46, 2.79, 3.31], [12.39, 9.16, 2.81], [3.57, 10.6, 6.3], [8.96, 1.15, 9.63], [8.82, 12.14, 5.58], [2.5, 8.85, 9.6], [9.1, 11.29, 0.56], [13.63, 13.43, 13.6], [7.84, 4.17, 11.67], [11.42, 4.33, 10.88], [13.67, 1.21, 2.41], [3.61, 1.61, 0.72], [4.36, 5.69, 12.8], [12.2, 12.43, 4.57], [5.45, 7.88, 4.64], [11.04, 6.85, 5.44], [10.91, 11.68, 8.47], [9.14, 3.45, 6.76], [5.46, 10.79, 9.33], [6.89, 7.14, 0.98], [8.7, 12.0, 11.0], [0.83, 6.42, 0.29], [5.32, 2.73, 5.86], [5.76, 1.15, 11.69], [3.56, 8.52, 1.33], [13.78, 11.54, 10.22], [1.64, 12.4, 3.67], [7.84, 5.32, 4.21], [5.83, 12.57, 13.99], [12.81, 3.28, 6.26], [6.1, 10.96, 3.03], [1.49, 7.75, 4.09], [10.47, 6.17, 1.55], [12.39, 3.2, 13.93], [3.82, 5.15, 2.36], [7.64, 3.76, 1.0], [5.9, 6.22, 9.17], [2.07, 2.89, 4.18], [0.7, 13.69, 7.19], [13.37, 7.87, 11.24]], "Si": [[5.7, 0.92, 14.04], [3.42, 12.54, 5.06], [7.2, 7.3, 3.27], [13.55, 3.93, 10.18], [10.7, 6.09, 9.61], [6.15, 0.94, 7.12], [2.15, 5.02, 13.08], [1.53, 5.05, 10.79], [10.7, 9.05, 6.15], [0.23, 12.23, 5.47], [8.68, 9.83, 5.31], [10.81, 9.52, 8.41], [6.67, 12.81, 6.05], [13.98, 4.27, 7.94], [7.65, 11.39, 12.88], [0.79, 9.65, 10.94], [0.0, 1.6, 0.17], [10.69, 7.68, 3.31], [7.89, 1.51, 0.69], [8.82, 8.61, 9.32], [5.44, 12.93, 4.05], [9.04, 5.36, 8.05], [3.08, 2.38, 6.16], [1.85, 6.73, 9.08], [7.92, 1.87, 11.52], [0.34, 4.21, 4.87], [12.32, 10.16, 4.91], [6.8, 8.82, 6.27], [7.39, 4.48, 9.47], [7.57, 7.24, 7.87], [12.43, 3.1, 2.16], [0.9, 12.44, 11.99], [2.02, 2.6, 13.41], [4.7, 6.6, 0.83], [5.73, 10.84, 7.06], [12.27, 7.79, 9.19], [7.43, 10.22, 10.3], [2.26, 6.81, 2.11], [2.28, 3.81, 7.84], [7.38, 12.3, 1.69], [2.89, 0.13, 6.64], [1.91, 1.77, 11.2], [9.18, 4.53, 2.53], [1.3, 6.19, 5.76], [7.65, 2.43, 8.26]]}}, "density": {"method": "The volume that VASP's r²SCAN+rVV10 gave after the learned potential's quench.", "known_error": "It was about 4% under the measured density in 32 chalcogenide glasses and films.", "g_per_cm3": 3.35}, "thermal_conductivity": {"method": "Calculated by the harmonic theory of Allen and Feldman, in r²SCAN+rVV10 without spin, by our plane-wave PAW DFT code. That relaxed the cell's atoms again at its volume, to 0.003 eV/Å, and found its force constants by perturbation theory, at 300 eV and Γ. They were interpolated to 4×4×4 wavevectors, with the long-ranged forces of the Born charges. A mode's diffusivity sums its couplings to the others by the heat flux, and we gave that sum's delta function a Gaussian's standard deviation of 0.59 meV, which is four spacings of the lower half of the modes. The modes have Bose–Einstein statistics, and the structure is frozen at every temperature. Anharmonicity, the long free paths of sound waves, any electrons' heat and a film's interfaces are left out.", "known_error": "It usually reads low, and it failed its check on changes. For about 35 chalcogenide glasses and films at room temperature, it gave a median of about 0.75 of the measured value, and 0.6 to 1.15 for eight in ten. Most bulk selenides read about 0.7, as did Ge₂Sb₂Te₅, the best-measured film, while one laboratory's films and two Te-rich glasses mostly read high. It followed the changes among bulk Ge–Ga–Se glasses, but among like tellurides it did worse than assuming none. Other temperatures are unchecked, and many such glasses soften or crystallise below 600 K.", "at_300_k_w_per_m_k": 0.218, "along_x_y_and_z_at_300_k_w_per_m_k": [0.198, 0.247, 0.21], "by_temperature_w_per_m_k": {"100 K": 0.168, "150 K": 0.191, "200 K": 0.205, "250 K": 0.213, "300 K": 0.218, "400 K": 0.224, "500 K": 0.227, "600 K": 0.229}}, "dielectric_response": {"method": "Perturbation theory in r²SCAN+rVV10 by our DFT code, on one shifted k-point, with the ions' part from the harmonic modes at Γ. One soft mode can dominate that part in a cell.", "known_error": "These weren't checked against measurements, and defect levels in a quenched cell's gap can inflate them. In 99 chalcogenide cells the electronic constant was a median 6% above that of a method in VASP, and the static one 9%.", "electronic_dielectric_constant": 6.42, "static_dielectric_constant": 8.29, "mean_born_charges_e": {"As": -0.71, "Se": -1.29, "Si": 1.5}}, "run_times": ["r²SCAN+rVV10 relaxation, perturbation theory with a field and Allen–Feldman sums in our DFT code (100 atoms): 707 s on 16 vCPUs (AMD EPYC)."]}